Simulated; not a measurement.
{"formula": "MoRhIr2", "space_group": "Ama2", "property": "Mössbauer parameters", "of": {"nucleus": "193Ir"}, "method": {"name": "r²SCAN", "program": "dft", "known_error": "These runs use's own PAW data, which differ from the ground state's."}, "notes": ["Spin–orbit coupling is left out, which can move the gradients at and beside Ir. In our tests it moved some heavy elements' by next to nothing, and Bi's in Bi₂Se₃ by over half.", "Where the asymmetry is near 1, the signs and Vzz's axis say little."], "structure": {"cell": {"a": 4.373, "b": 9.513, "c": 5.483}, "sites": [["Mo", "4b", 0.25, 0.1673, 0], ["Rh", "4b", 0.25, 0.4173, 0.2525], ["Ir", "4b", 0.25, 0.1665, 0.502], ["Ir", "4b", 0.25, 0.4176, 0.7524]], "relaxed_in": "r²SCAN", "starting_structure": "a calculated one from the Open Quantum Materials Database"}, "values": {"sites": {"Ir1": {"isomer_shift_mm_per_s": 0.73, "quadrupole_splitting_mm_per_s": 0.75, "Vzz_1e21_V_per_m2": 4.39, "asymmetry": 0.82, "Vzz_axis": "at 55° to its shortest bond (to Rh)"}, "Ir2": {"isomer_shift_mm_per_s": 0.71, "quadrupole_splitting_mm_per_s": -0.85, "Vzz_1e21_V_per_m2": -5.26, "asymmetry": 0.56, "Vzz_axis": "along a"}}, "mean_isomer_shift_mm_per_s": 0.72}, "ground_state": {"method": "r²SCAN", "program": "dft", "energy_above_hull_meV_per_atom": 0, "magnetic_order": "none"}, "notes_on_the_results": {"notes": ["The parameters are for atoms at rest. Velocities are for the γ ray of 73 keV. The splitting has the sign of eQVzz, for the ground level's tabulated quadrupole moment Q of +751 mb (Stone, IAEA, INDC(NDS)-0833, 2021). A site's number counts its element's sites in the structure's order.", "By Löwdin's projections in the DFT code, Ir1's d orbitals hold 7.85 electrons, and dxy + dx²−y² − (dxz + dyz)/2 − dz² is −0.03, with z along the axis of Vzz; Ir2's d orbitals hold 7.84 electrons, and dxy + dx²−y² − (dxz + dyz)/2 − dz² is +0.04, with z along the axis of Vzz. These counts move charge from anions to cations, so they compare only between sites with like neighbours, and to about 0.03 electron. A positive imbalance makes Vzz more positive, but uneven p orbitals, which aren't counted, often outweigh it.", "The isomer shift is against Ir metal, from the density at the nucleus by a straight line that is fitted to the measured shifts of 7 sites. So few sites make the known error itself unsure, and five of them are complex ions, which we calculated in salts of our own choice."]}, "run_times": {"this_property": ["r²SCAN single point with electric field gradients (8 atoms, 3,510 k-points): 4.0 min on 4 vCPUs (Intel Xeon).", "r²SCAN single point with electric field gradients on a coarser k-mesh as a check (8 atoms, 1,728 k-points): 65 s on 4 vCPUs (Intel Xeon).", "r²SCAN single point (8 atoms, 768 k-points): 53 s on 4 vCPUs (AMD EPYC).", "Together these used 24 vCPU-minutes."]}}